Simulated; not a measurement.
{"formula": "PdPtZnIn", "space_group": "F-43m", "property": "Bader charges", "method": {"name": "r²SCAN, with Bader's analysis of the density", "program": "our DFT code", "known_error": "In our tests on over 100 crystals, our DFT code's and VASP's mean charges of an element differed by 0.01 e in the median, and by about 0.3 e at most, in perchlorates, where our DFT code's match a calculation with all the electrons."}, "notes": ["A Bader charge is not an oxidation state: in a salt it's usually smaller, and in an alloy it also counts how the atoms share the space.", "Our own script averages the atoms' charges, and gives any maximum of the density on a bond between two like atoms of a non-metal or metalloid to those atoms.", "Electrons between the atoms, as in an electride, count as an atom's unless the density has a maximum there.", "The values leave out spin–orbit coupling."], "values": {"mean_charges_e": {"Pd": -0.43, "Pt": -0.98, "Zn": 0.56, "In": 0.85}, "mean_basin_volumes_Å3": {"Pd": 17.1, "Pt": 20.6, "Zn": 11.6, "In": 14.3}}, "structure": {"cell": {"a": 6.333}, "sites": [["Pd", "4a", 0, 0, 0], ["Pt", "4b", 0.5, 0.5, 0.5], ["Zn", "4c", 0.25, 0.25, 0.25], ["In", "4d", 0.75, 0.75, 0.75]], "relaxed_in": "r²SCAN", "starting_structure": "a calculated one from the Alexandria database"}, "ground_state": {"method": "r²SCAN", "program": "our DFT code", "energy_above_hull_meV_per_atom": 62, "magnetic_order": "none"}, "run_times": {"this_property": ["Our DFT code, r²SCAN single point with Bader charges (4 atoms, 15×15×15 k-mesh): 7 s on 4 vCPUs (AMD EPYC)."]}}